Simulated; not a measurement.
{"formula": "Cu2HgSnSe3S", "space_group": "Cm", "property": "Seebeck coefficient against doping and temperature", "of": {"carriers": "electrons"}, "method": {"name": "Boltzmann equation at a constant relaxation time, on HSE06's bands with spin–orbit coupling, as our own script fitted them to its levels and r²SCAN's", "program": "The DFT code and BoltzTraP2 26.3.1", "known_error": "In our tests on five undoped semimetals at 300 K, it had the wrong sign in two, and missed the measured coefficients by 8 to 79 μV/K, while it gave another, Fe₂VAl, a false gap of about 1 eV. In later tests with the DFT code on ScAs and WSi₂, whose bands overlap by over 1 eV, it had the right signs, and missed their small coefficients by up to 7 μV/K. In our tests on 16 doped crystals with gaps under 1 eV in r²SCAN, it missed 66 measured coefficients by 20 μV/K in the median, and nine in ten by under 70."}, "notes": ["BoltzTraP2 interpolated the bands from 404 k-points that symmetry leaves distinct, and misses further points near the edges by about 2 meV.", "The undoped values hang on the gap, and the coefficient above all on the assumption that electrons and holes have the same relaxation time. At 300 K they hold only for a perfect crystal, since a real one's defects can outnumber so few carriers.", "Each mass is that of one parabolic band with as many electrons and the same conductivity or Seebeck coefficient. Those are of the electrons alone, and count the undoped crystal's own among them.", "The values without an axis are for grains of all orientations side by side. In so low a symmetry the axes are the conductivity's principal ones, which are found anew at each doping and temperature.", "While one sign of carrier conducts, the coefficient depends on how the relaxation time changes with energy, and not on its length. The second set of values has scattering in proportion to the density of states, which in doped crystals missed measurements by more, nearly always falling short, and sometimes had the wrong sign.", "Doping only moves the Fermi level in the static crystal's bands, which is crude at 10²¹ per cm³. Phonon drag and polarons are left out, and whether the crystal can be so doped or so heated isn't calculated.", "The remaining notes are on the crystal's structure and ground state.", "r²SCAN puts Cu's and Ag's filled d levels too high, so such a compound's gap is typically 0.6 to 1.1 eV too narrow, and can close."], "caution": "Some of these results are doubtful; see the notes after them.", "values": {"net_doping_per_cm3": [1e+18, 1e+19, 1e+20, 1e+21], "seebeck_coefficient_microvolt_per_K": {"300 K": [-168, -62, null, null], "600 K": [-257, -115, null, null], "900 K": [-188, -159, -85, null]}, "seebeck_coefficient_with_scattering_by_density_of_states_microvolt_per_K": {"300 K": [-106, -24, null, null], "600 K": [-187, -53, null, null], "900 K": [-183, -83, 16, null]}, "seebeck_coefficient_by_axis_microvolt_per_K": {"best conducting": {"300 K": [-162, -61, null, null], "600 K": [-252, -114, null, null], "900 K": [-184, -158, -84, null]}, "second": {"300 K": [-174, -61, null, null], "600 K": [-259, -115, null, null], "900 K": [-185, -159, -87, null]}, "third": {"300 K": [-170, -63, null, null], "600 K": [-260, -116, null, null], "900 K": [-196, -160, -85, null]}}, "conductivity_over_relaxation_time_1e18_per_ohm_m_s": {"300 K": [0.32, 2.3, null, null], "600 K": [0.28, 2.2, null, null], "900 K": [0.56, 2.0, 12, null]}, "conductivity_over_relaxation_time_by_axis_1e18_per_ohm_m_s": {"best conducting": {"300 K": [0.35, 2.4, null, null], "600 K": [0.3, 2.3, null, null], "900 K": [0.59, 2.1, 12, null]}, "second": {"300 K": [0.3, 2.3, null, null], "600 K": [0.27, 2.2, null, null], "900 K": [0.55, 2.0, 12, null]}, "third": {"300 K": [0.3, 2.3, null, null], "600 K": [0.27, 2.1, null, null], "900 K": [0.53, 2.0, 12, null]}}, "undoped_seebeck_coefficient_microvolt_per_K": {"300 K": -533, "600 K": -249, "900 K": -157}, "undoped_seebeck_coefficient_with_scattering_by_density_of_states_microvolt_per_K": {"300 K": -651, "600 K": -310, "900 K": -203}, "undoped_seebeck_coefficient_by_axis_microvolt_per_K": {"best conducting": {"300 K": -511, "600 K": -235, "900 K": -150}, "second": {"300 K": -531, "600 K": -248, "900 K": -155}, "third": {"300 K": -562, "600 K": -266, "900 K": -168}}, "undoped_conductivity_over_relaxation_time_1e18_per_ohm_m_s": {"300 K": 0.00049, "600 K": 0.07, "900 K": 0.46}, "undoped_conductivity_over_relaxation_time_by_axis_1e18_per_ohm_m_s": {"best conducting": {"300 K": 0.00057, "600 K": 0.076, "900 K": 0.49}, "second": {"300 K": 0.00046, "600 K": 0.068, "900 K": 0.45}, "third": {"300 K": 0.00045, "600 K": 0.066, "900 K": 0.44}}, "undoped_carriers_of_each_sign_per_cm3": {"300 K": 1300000000000000.0, "600 K": 2.2e+17, "900 K": 1.7e+18}, "fermi_level_above_the_conduction_band_bottom_eV": {"300 K": [0.04, 0.18, null, null], "600 K": [-0.01, 0.16, null, null], "900 K": [-0.02, 0.13, 0.5, null]}, "conductivity_mass_in_electron_masses": {"300 K": [0.088, 0.12, null, null], "600 K": [0.1, 0.13, null, null], "900 K": [0.13, 0.14, 0.24, null]}, "seebeck_mass_in_electron_masses": {"300 K": [0.073, 0.098, null, null], "600 K": [0.084, 0.099, null, null], "900 K": [0.097, 0.11, 0.21, null]}, "highest_power_factor_over_relaxation_time_1e10_W_per_m_K2_s": {"300 K": 0.95, "600 K": 3.1, "900 K": 8.5}, "doping_at_that_power_factor_per_cm3": {"300 K": 2e+18, "600 K": 9e+19, "900 K": 1e+20}, "seebeck_coefficient_at_that_power_factor_microvolt_per_K": {"300 K": -120, "600 K": -53, "900 K": -85}, "with_a_coefficient_of_at_least_100_microvolt_per_K": {"highest_power_factor_over_relaxation_time_1e10_W_per_m_K2_s": {"600 K": 2.9, "900 K": 5.8}, "doping_at_that_power_factor_per_cm3": {"600 K": 9e+18, "900 K": 4e+19}, "seebeck_coefficient_at_that_power_factor_microvolt_per_K": {"600 K": -123, "900 K": -100}}, "gap_of_these_bands_eV": 0.4}, "structure": {"cell": {"a": 8.185, "b": 8.199, "c": 6.979, "beta": 125.59}, "sites": [["Cu", "4b", 0, 0.2354, 0], ["Hg", "2a", 0.4898, 0, 0.4815], ["Sn", "2a", 0.9987, 0, 0.4839], ["Se", "2a", 0.611, 0, 0.1987], ["Se", "4b", 0.1371, 0.2431, 0.7715], ["S", "2a", 0.0982, 0, 0.2107]], "relaxed_in": "r²SCAN", "starting_structure": "a calculated one from the Open Quantum Materials Database"}, "ground_state": {"method": "r²SCAN", "program": "dft", "energy_above_hull_meV_per_atom": 11, "magnetic_order": "none"}, "notes_on_the_results": {"notes": ["The bands are r²SCAN's, corrected by a fit to HSE06's own levels at 54 k-points. Near the edges the fit misses a point that is left out of it by about 20 meV, on average.", "The bands have a gap of 0.40 eV, against next to no gap or overlap in r²SCAN with spin–orbit coupling. HSE06 was made self-consistent on a thin k-mesh, which can widen a narrow gap by about 0.05 eV.", "Within 0.3 eV of their bottom, the conduction bands have minima at Γ (one valley). Near the valence band's top the fit misses one of HSE06's own levels by 57 meV.", "If the real crystal has a gap, even HSE06 may leave it too narrow or closed, since the structure was relaxed without one, which can move the bonds that set it.", "The undoped crystal's own electrons and holes change the coefficient by 10 μV/K or more up to 10¹⁸ per cm³ at 900 K, and the second set's often at heavier doping and lower temperature too. Those values hang on the gap, and on giving electrons and holes the same relaxation time.", "A null Seebeck coefficient at one doping is where the Fermi level would lie over 0.5 eV beyond the gap, which wasn't calculated.", "The highest power factor is sought among the dopings of 10¹⁷ to 10²¹ per cm³ that give the coefficient the carriers' own sign, and leave the Fermi level within 0.5 eV of the gap. At 600 and 900 K it is still rising at one of those limits. At 600 and 900 K its coefficient is under 100 μV/K in size, so the carriers' own conduction of heat would leave a poor thermoelectric."]}, "run_times": {"this_property": ["r²SCAN+SOC single point with band energies, 8 runs (8 atoms, 245 k-points): from 40 s (bands at 8 k-points) to 82 s (bands at 115 k-points) on 16 vCPUs (AMD EPYC), summing to 8.3 min.", "Gaussian-process model of a hybrid's correction to the bands, 4 runs: 2 to 4 s each on 4 vCPUs (Intel Xeon), summing to 12 s.", "HSE06+SOC single point with band energies, 3 runs (8 atoms, 16 k-points, light settings): from 3.5 min (bands at 14 k-points) to 4.4 min (bands at 18 k-points) on 16 vCPUs (AMD EPYC), summing to 12 min.", "BoltzTraP2, band interpolation and Boltzmann transport (8 atoms, 10 bands, 404 irreducible k-points): 18 s on 4 vCPUs (Intel Xeon).", "BoltzTraP2, band interpolation and search for valleys (8 atoms, 10 bands, 404 irreducible k-points): 17 s on 4 vCPUs (Intel Xeon).", "Together these used 5.4 vCPU-hours."]}}